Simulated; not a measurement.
{"formula": "MgZn6V12O24", "space_group": "P1", "property": "electric field gradients and quadrupole couplings", "method": {"name": "r²SCAN+U (U = 1 eV on V)", "program": "dft", "known_error": "In our tests on 74 crystals, none a known magnet or with a U, 83 quadrupole couplings lay typically 10% from the measured ones, but small ones can be far off, and in four salts with nearly degenerate d orbitals Fe's Mössbauer splittings were mostly 1.6 to 3 times too large."}, "notes": ["The gradients are for atoms at rest. Vzz is the tensor's principal value of largest size. A coupling is the size of eQVzz/h, for the isotope's tabulated quadrupole moment Q (Stone, IAEA, INDC(NDS)-0833, 2021). A site's number counts its element's sites in the structure's order.", "The gradients are those of the magnetic state, whose order, uneven filling of the orbitals or slight distortion can give a site a gradient or an asymmetry that the structure's symmetry forbids. Where it makes a site's atoms differ, the largest is given. An NQR line leaves out the hyperfine field of that order, which would split it.", "The remaining notes are on the crystal's structure and ground state.", "In our tests on oxides, the gap in r²SCAN with a U missed measured ones by 0.5 eV on average, and was about as often too wide as too narrow.", "r²SCAN+U can choose the wrong magnetic order, or give one to a crystal that really has none."], "caution": "Some of these results are doubtful; see the notes after them.", "values": {"sites": {"Mg": {"Vzz_1e21_V_per_m2": -2.99, "asymmetry": 0.12, "isotope": "25Mg", "quadrupole_coupling_size_MHz": 14.4, "highest_NQR_line_MHz": 4.31}, "Zn1": {"Vzz_1e21_V_per_m2": 2.07, "asymmetry": 0.2, "isotope": "67Zn", "quadrupole_coupling_size_MHz": 6.11, "highest_NQR_line_MHz": 1.82}, "Zn2": {"Vzz_1e21_V_per_m2": -1.28, "asymmetry": 0.39, "isotope": "67Zn", "quadrupole_coupling_size_MHz": 3.77, "highest_NQR_line_MHz": 1.1}, "Zn3": {"Vzz_1e21_V_per_m2": -0.41, "asymmetry": 0.45, "isotope": "67Zn", "quadrupole_coupling_size_MHz": 1.2, "highest_NQR_line_MHz": 0.346}, "Zn4": {"Vzz_1e21_V_per_m2": -6.91, "asymmetry": 0.28, "isotope": "67Zn", "quadrupole_coupling_size_MHz": 20.4, "highest_NQR_line_MHz": 6.03}, "Zn5": {"Vzz_1e21_V_per_m2": 8.6, "asymmetry": 0.53, "isotope": "67Zn", "quadrupole_coupling_size_MHz": 25.4, "highest_NQR_line_MHz": 7.25}, "Zn6": {"Vzz_1e21_V_per_m2": -4.79, "asymmetry": 0.11, "isotope": "67Zn", "quadrupole_coupling_size_MHz": 14.1, "highest_NQR_line_MHz": 4.23}, "V1": {"Vzz_1e21_V_per_m2": -7.63, "asymmetry": 0.18, "Vzz_axis": "at 66° to its shortest bond (to O)", "isotope": "51V", "quadrupole_coupling_size_MHz": 9.59, "highest_NQR_line_MHz": 2.05}, "V2": {"Vzz_1e21_V_per_m2": -6.8, "asymmetry": 0.26, "Vzz_axis": "at 77° to its shortest bond (to O)", "isotope": "51V", "quadrupole_coupling_size_MHz": 8.55, "highest_NQR_line_MHz": 1.82}, "V3": {"Vzz_1e21_V_per_m2": -7.12, "asymmetry": 0.51, "Vzz_axis": "at 64° to its shortest bond (to O)", "isotope": "51V", "quadrupole_coupling_size_MHz": 8.96, "highest_NQR_line_MHz": 1.87}, "V4": {"Vzz_1e21_V_per_m2": -7.33, "asymmetry": 0.23, "Vzz_axis": "at 64° to its shortest bond (to O)", "isotope": "51V", "quadrupole_coupling_size_MHz": 9.22, "highest_NQR_line_MHz": 1.96}, "V5": {"Vzz_1e21_V_per_m2": 2.48, "asymmetry": 0.32, "Vzz_axis": "at 64° to its shortest bond (to O)", "isotope": "51V", "quadrupole_coupling_size_MHz": 3.12, "highest_NQR_line_MHz": 0.66}, "V6": {"Vzz_1e21_V_per_m2": 3.07, "asymmetry": 0.65, "Vzz_axis": "towards a neighbouring O", "isotope": "51V", "quadrupole_coupling_size_MHz": 3.87, "highest_NQR_line_MHz": 0.791}, "V7": {"Vzz_1e21_V_per_m2": 5.39, "asymmetry": 0.17, "Vzz_axis": "at 57° to its shortest bond (to O)", "isotope": "51V", "quadrupole_coupling_size_MHz": 6.77, "highest_NQR_line_MHz": 1.45}, "V8": {"Vzz_1e21_V_per_m2": -7.28, "asymmetry": 0.25, "Vzz_axis": "at 63° to its shortest bond (to O)", "isotope": "51V", "quadrupole_coupling_size_MHz": 9.15, "highest_NQR_line_MHz": 1.95}, "V9": {"Vzz_1e21_V_per_m2": -6.54, "asymmetry": 0.41, "Vzz_axis": "at 66° to its shortest bond (to O)", "isotope": "51V", "quadrupole_coupling_size_MHz": 8.22, "highest_NQR_line_MHz": 1.73}, "V10": {"Vzz_1e21_V_per_m2": -8.13, "asymmetry": 0.27, "Vzz_axis": "at 62° to its shortest bond (to O)", "isotope": "51V", "quadrupole_coupling_size_MHz": 10.2, "highest_NQR_line_MHz": 2.17}, "V11": {"Vzz_1e21_V_per_m2": -3.62, "asymmetry": 0.83, "Vzz_axis": "towards a neighbouring O", "isotope": "51V", "quadrupole_coupling_size_MHz": 4.55, "highest_NQR_line_MHz": 0.903}, "V12": {"Vzz_1e21_V_per_m2": -7.31, "asymmetry": 0.28, "Vzz_axis": "at 67° to its shortest bond (to O)", "isotope": "51V", "quadrupole_coupling_size_MHz": 9.2, "highest_NQR_line_MHz": 1.95}, "O1": {"Vzz_1e21_V_per_m2": -3.41, "asymmetry": 0.98, "isotope": "17O", "quadrupole_coupling_size_MHz": 2.11, "highest_NQR_line_MHz": 0.56}, "O2": {"Vzz_1e21_V_per_m2": 2.51, "asymmetry": 0.47, "isotope": "17O", "quadrupole_coupling_size_MHz": 1.55, "highest_NQR_line_MHz": 0.449}, "O3": {"Vzz_1e21_V_per_m2": 2.13, "asymmetry": 0.66, "isotope": "17O", "quadrupole_coupling_size_MHz": 1.32, "highest_NQR_line_MHz": 0.37}, "O4": {"Vzz_1e21_V_per_m2": 2.21, "asymmetry": 0.49, "isotope": "17O", "quadrupole_coupling_size_MHz": 1.37, "highest_NQR_line_MHz": 0.394}, "O5": {"Vzz_1e21_V_per_m2": 2.39, "asymmetry": 0.69, "isotope": "17O", "quadrupole_coupling_size_MHz": 1.48, "highest_NQR_line_MHz": 0.413}, "O6": {"Vzz_1e21_V_per_m2": 2.07, "asymmetry": 0.55, "isotope": "17O", "quadrupole_coupling_size_MHz": 1.28, "highest_NQR_line_MHz": 0.365}, "O7": {"Vzz_1e21_V_per_m2": 2.56, "asymmetry": 0.68, "isotope": "17O", "quadrupole_coupling_size_MHz": 1.58, "highest_NQR_line_MHz": 0.441}, "O8": {"Vzz_1e21_V_per_m2": 1.98, "asymmetry": 0.77, "isotope": "17O", "quadrupole_coupling_size_MHz": 1.22, "highest_NQR_line_MHz": 0.336}, "O9": {"Vzz_1e21_V_per_m2": 2.19, "asymmetry": 0.49, "isotope": "17O", "quadrupole_coupling_size_MHz": 1.35, "highest_NQR_line_MHz": 0.389}, "O10": {"Vzz_1e21_V_per_m2": 2.25, "asymmetry": 0.72, "isotope": "17O", "quadrupole_coupling_size_MHz": 1.39, "highest_NQR_line_MHz": 0.385}, "O11": {"Vzz_1e21_V_per_m2": -1.43, "asymmetry": 0.5, "isotope": "17O", "quadrupole_coupling_size_MHz": 0.886, "highest_NQR_line_MHz": 0.254}, "O12": {"Vzz_1e21_V_per_m2": -1.39, "asymmetry": 0.98, "isotope": "17O", "quadrupole_coupling_size_MHz": 0.858, "highest_NQR_line_MHz": 0.228}, "O13": {"Vzz_1e21_V_per_m2": 2.88, "asymmetry": 0.6, "isotope": "17O", "quadrupole_coupling_size_MHz": 1.78, "highest_NQR_line_MHz": 0.503}, "O14": {"Vzz_1e21_V_per_m2": 3.5, "asymmetry": 0.01, "isotope": "17O", "quadrupole_coupling_size_MHz": 2.17, "highest_NQR_line_MHz": 0.651}, "O15": {"Vzz_1e21_V_per_m2": 2.71, "asymmetry": 0.54, "isotope": "17O", "quadrupole_coupling_size_MHz": 1.68, "highest_NQR_line_MHz": 0.479}, "O16": {"Vzz_1e21_V_per_m2": 2.08, "asymmetry": 0.55, "isotope": "17O", "quadrupole_coupling_size_MHz": 1.28, "highest_NQR_line_MHz": 0.366}, "O17": {"Vzz_1e21_V_per_m2": 3.44, "asymmetry": 0.52, "isotope": "17O", "quadrupole_coupling_size_MHz": 2.13, "highest_NQR_line_MHz": 0.609}, "O18": {"Vzz_1e21_V_per_m2": 2.66, "asymmetry": 0.5, "isotope": "17O", "quadrupole_coupling_size_MHz": 1.65, "highest_NQR_line_MHz": 0.473}, "O19": {"Vzz_1e21_V_per_m2": 2.01, "asymmetry": 0.59, "isotope": "17O", "quadrupole_coupling_size_MHz": 1.24, "highest_NQR_line_MHz": 0.352}, "O20": {"Vzz_1e21_V_per_m2": 2.25, "asymmetry": 0.65, "isotope": "17O", "quadrupole_coupling_size_MHz": 1.39, "highest_NQR_line_MHz": 0.391}, "O21": {"Vzz_1e21_V_per_m2": 2.51, "asymmetry": 0.51, "isotope": "17O", "quadrupole_coupling_size_MHz": 1.55, "highest_NQR_line_MHz": 0.446}, "O22": {"Vzz_1e21_V_per_m2": -1.72, "asymmetry": 0.06, "isotope": "17O", "quadrupole_coupling_size_MHz": 1.07, "highest_NQR_line_MHz": 0.32}, "O23": {"Vzz_1e21_V_per_m2": 2.07, "asymmetry": 0.54, "isotope": "17O", "quadrupole_coupling_size_MHz": 1.28, "highest_NQR_line_MHz": 0.366}, "O24": {"Vzz_1e21_V_per_m2": -1.33, "asymmetry": 0.73, "isotope": "17O", "quadrupole_coupling_size_MHz": 0.824, "highest_NQR_line_MHz": 0.228}}}, "structure": {"cell": {"a": 5.9, "b": 5.975, "c": 15.02, "alpha": 95.22, "beta": 89.67, "gamma": 119.72}, "sites": [["Mg", "1a", -0.0469, -0.0853, 0.0142], ["Zn", "1a", 0.219, 0.4445, 0.705], ["Zn", "1a", 0.4936, 0.003, 0.3714], ["Zn", "1a", 0.5365, 0.0867, 0.6203], ["Zn", "1a", 0.5913, 0.1885, 0.9759], ["Zn", "1a", 0.7901, 0.5831, 0.1373], ["Zn", "1a", 0.8114, 0.6455, 0.306], ["V", "1a", 0.0158, 0.0476, 0.4983], ["V", "1a", 0.0198, 0.5441, 0.4998], ["V", "1a", 0.1553, 0.3276, 0.3327], ["V", "1a", 0.2407, 0.9865, 0.8222], ["V", "1a", 0.2659, 0.542, 0.9791], ["V", "1a", 0.289, 0.103, 0.1698], ["V", "1a", 0.3003, 0.615, 0.1634], ["V", "1a", 0.5125, 0.5452, 0.4997], ["V", "1a", 0.7368, 0.982, 0.823], ["V", "1a", 0.7404, 0.4801, 0.8254], ["V", "1a", 0.809, 0.1086, 0.1708], ["V", "1a", 0.8767, 0.7626, 0.6609], ["O", "1a", -0.0118, 0.4679, 0.2443], ["O", "1a", -0.0154, -0.0174, 0.2539], ["O", "1a", 0.037, 0.0937, 0.7413], ["O", "1a", 0.0512, 0.6425, 0.748], ["O", "1a", 0.1237, 0.257, 0.0846], ["O", "1a", 0.1701, 0.898, 0.5759], ["O", "1a", 0.1271, 0.7542, 0.0785], ["O", "1a", 0.1963, 0.4076, 0.5712], ["O", "1a", 0.3151, 0.6554, 0.4159], ["O", "1a", 0.3292, 0.2052, 0.4211], ["O", "1a", 0.4174, 0.3285, 0.9027], ["O", "1a", 0.4319, 0.8536, 0.9024], ["O", "1a", 0.4532, 0.462, 0.2473], ["O", "1a", 0.4766, -0.0414, 0.2396], ["O", "1a", 0.5598, 0.1225, 0.7518], ["O", "1a", 0.5876, 0.6295, 0.745], ["O", "1a", 0.6103, 0.2266, 0.0995], ["O", "1a", 0.6219, 0.7531, 0.0816], ["O", "1a", 0.7028, 0.8886, 0.5728], ["O", "1a", 0.7157, 0.4333, 0.5786], ["O", "1a", 0.8366, 0.683, 0.4311], ["O", "1a", 0.9088, 0.3418, 0.9041], ["O", "1a", 0.8636, 0.1947, 0.4176], ["O", "1a", 0.9183, 0.8431, 0.8902]], "relaxed_in": "r²SCAN+U (U = 1 eV on V)", "starting_structure": "a calculated one from the Materials Project"}, "ground_state": {"method": "r²SCAN+U", "program": "dft", "energy_above_hull_meV_per_atom": 81, "magnetic_order": "antiferromagnetic"}, "notes_on_the_results": {"notes": ["By Löwdin's projections, V1's d orbitals hold 3.29 electrons, and dxy + dx²−y² − (dxz + dyz)/2 − dz² is −0.57, with z along the axis of Vzz; V10's d orbitals hold 3.29 electrons, and dxy + dx²−y² − (dxz + dyz)/2 − dz² is −0.56, with z along the axis of Vzz; V4's d orbitals hold 3.30 electrons, and dxy + dx²−y² − (dxz + dyz)/2 − dz² is −0.58, with z along the axis of Vzz. These counts move charge from anions to cations, so they compare only between sites with like neighbours, and to about 0.03 electron. A positive imbalance makes Vzz more positive, but uneven p orbitals, which aren't counted, often outweigh it.", "Where the asymmetry is near 1, Vzz's sign and axis say little.", "The remaining notes are on the crystal's structure and ground state.", "The crystal's relaxation moved far from the starting structure.", "The electrons with a U may settle in several states, and this is the lowest that a search found in this cell."]}, "run_times": {"this_property": ["r²SCAN+U single point with electric field gradients (86 atoms, 64 k-points, spin-polarised): 15 min on 32 vCPUs (AMD EPYC).", "r²SCAN+U single point (86 atoms, 64 k-points, spin-polarised): 14 min on 32 vCPUs (AMD EPYC).", "Together these used 15 vCPU-hours."]}}